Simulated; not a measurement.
{"formula": "Ca2RhAl3", "space_group": "R-3m", "property": "Bader charges", "method": {"name": "r²SCAN, with Bader's analysis of the density", "program": "our DFT code", "known_error": "In our tests on over 100 crystals, our DFT code's and VASP's mean charges of an element differed by 0.01 e in the median, and by about 0.3 e at most, in perchlorates, where our DFT code's match a calculation with all the electrons."}, "notes": ["A Bader charge is not an oxidation state: in a salt it's usually smaller, and in an alloy it also counts how the atoms share the space.", "Our own script averages the atoms' charges, and gives any maximum of the density on a bond between two like atoms of a non-metal or metalloid to those atoms.", "Electrons between the atoms, as in an electride, count as an atom's unless the density has a maximum there."], "structure": {"cell": {"a": 5.51, "c": 13.408}, "sites": [["Ca", "6c", 0, 0, 0.3728], ["Rh", "3a", 0, 0, 0], ["Al", "9d", 0.5, 0, 0.5]], "relaxed_in": "r²SCAN", "starting_structure": "a calculated one from the Alexandria database"}, "values": {"mean_charges_e": {"Ca": 1.29, "Rh": -2.18, "Al": -0.14}, "mean_basin_volumes_Å3": {"Ca": 13.7, "Rh": 30.1, "Al": 20.0}}, "ground_state": {"method": "r²SCAN", "program": "our DFT code", "energy_above_hull_meV_per_atom": 59, "magnetic_order": "none"}, "notes_on_the_results": {"notes": ["The remaining notes are on the crystal's structure and ground state.", "Another structure of this formula, one from OQMD in space group P6_3/mmc, lies 59 meV per atom below the crystal."]}, "run_times": {"this_property": ["Our DFT code, r²SCAN single point with Bader charges (6 atoms, 9×9×9 k-mesh): 16 s on 4 vCPUs (Intel Xeon)."]}}